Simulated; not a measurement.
{"formula": "KNaRe2O8", "space_group": "C2/m", "property": "band gap", "method": {"name": "HSE06, without phonons or spin–orbit coupling, but for the values that name the coupling", "program": "dft"}, "notes": ["HSE06's band edges were sought on its k-mesh, at points where the ground state's bands lie at or near their edges, and where its own levels pointed to a narrower gap. So a place that symmetry doesn't fix is usually taken from those bands, and is only rough.", "The change that spin–orbit coupling makes to the gap is from HSE06 made self-consistent with it.", "Coordinates of k are in the reciprocal axes of the conventional cell."], "structure": {"cell": {"a": 10.671, "b": 5.874, "c": 6.807, "beta": 111.46}, "sites": [["K", "2a", 0, 0, 0], ["Na", "2d", 0, 0.5, 0.5], ["Re", "4i", 0.2113, 0, 0.6802], ["O", "4i", 0.1551, 0, 0.4078], ["O", "4i", 0.3853, 0, 0.7783], ["O", "8j", 0.1475, 0.2381, 0.761]], "relaxed_in": "r²SCAN", "starting_structure": "a calculated one from the Alexandria database"}, "values": {"band_gap_eV": 5.83, "gap_type": "indirect", "valence_top_at": "zone-boundary point k = (0, 0, 0.5)", "conduction_bottom_at": "zone-boundary point k = (0.5, 0.5, −0.5)", "least_direct_gap_eV": 5.87, "least_direct_gap_at": "near k = (0.02, 0.21, −0.5)", "band_gap_with_spin_orbit_eV": 5.81, "gap_type_with_spin_orbit": "indirect, but nearly direct", "least_direct_gap_with_spin_orbit_eV": 5.84}, "ground_state": {"method": "r²SCAN", "program": "dft", "energy_above_hull_meV_per_atom": 50, "band_gap_eV": 4.75, "band_gap_with_spin_orbit_eV": 4.72, "magnetic_order": "none"}, "notes_on_the_results": {"on_the_method": {"known_error": "In our tests on 35 oxides of early transition metals to which it gave over 4 eV, HSE06's gap was always wider than the measured one, mostly an edge of absorption, by 1.0 eV on average."}}, "run_times": {"this_property": ["HSE06 single point with band energies, 2 runs (12 atoms): 10 s (3×3×3 k-mesh, bands at 3 k-points) and 16 s (30 k-points, bands at 6 k-points) on 16 vCPUs (Intel Xeon).", "HSE06+SOC single point with band energies (12 atoms, 3×3×3 k-mesh, bands at 3 k-points): 1.7 min on 16 vCPUs (Intel Xeon).", "Together these used 34 vCPU-minutes."]}}